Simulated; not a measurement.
{"formula": "Pt3Ga2Bi", "space_group": "Cmcm", "property": "electric field gradients and quadrupole couplings", "method": {"name": "r²SCAN", "program": "dft", "known_error": "These runs use's own PAW data, which differ from the ground state's."}, "notes": ["Spin–orbit coupling is left out, which can move the gradients at and beside Pt and Bi. In our tests it moved some heavy elements' by next to nothing, and Bi's in Bi₂Se₃ by over half."], "caution": "Some of these results are doubtful; see the notes after them.", "structure": {"cell": {"a": 11.781, "b": 6.929, "c": 5.503}, "sites": [["Pt", "4a", 0, 0, 0], ["Pt", "8e", 0.3081, 0, 0], ["Ga", "8g", 0.1604, 0.1787, 0.25], ["Bi", "4c", 0, 0.6582, 0.25]], "relaxed_in": "r²SCAN", "starting_structure": "a guess, made by putting other elements into a known structure and scaling its cell"}, "values": {"sites": {"Pt1": {"Vzz_1e21_V_per_m2": -23.4, "asymmetry": 0.41}, "Pt2": {"Vzz_1e21_V_per_m2": -25.5, "asymmetry": 0.04}, "Ga": {"Vzz_1e21_V_per_m2": 2.66, "asymmetry": 0.78, "isotope": "69Ga", "quadrupole_coupling_size_MHz": 11.0, "highest_NQR_line_MHz": 6.03}, "Bi": {"Vzz_1e21_V_per_m2": -10.9, "asymmetry": 0.72, "Vzz_axis": "along b", "isotope": "209Bi", "quadrupole_coupling_size_MHz": 112, "highest_NQR_line_MHz": 17.8}}}, "ground_state": {"method": "r²SCAN", "program": "dft", "energy_above_hull_meV_per_atom": 55, "magnetic_order": "none"}, "notes_on_the_results": {"notes": ["The gradients are for atoms at rest. Vzz is the tensor's principal value of largest size. A coupling is the size of eQVzz/h, for the isotope's tabulated quadrupole moment Q (Stone, IAEA, INDC(NDS)-0833, 2021, and for Bi arXiv:2503.19488). A site's number counts its element's sites in the structure's order.", "At Bi, a coarser mesh of k-points changes the gradient by 9%.", "By Löwdin's projections in the DFT code, Bi's p orbital along the axis of Vzz holds 1.00 electrons, and the two across it 0.99 each on average. These counts move charge from anions to cations, so they compare only between sites with like neighbours, and to about 0.03 electron. In our tests an imbalance of under 0.2 electron followed the gradient poorly.", "The gradient at Pt1 and Pt2 is what is left of large parts that cancel.", "At Pt1, Pt2 and Ga, a coarser mesh of k-points may change the gradient by up to a quarter, or by 0.04 × 10²¹ V/m² where it is small.", "We haven't compared a gradient at Pt1 and Pt2 with measurement, so the known error doesn't cover it."]}, "run_times": {"this_property": ["r²SCAN single point with electric field gradients (12 atoms, 864 k-points): 76 s on 4 vCPUs (Intel Xeon).", "r²SCAN single point with electric field gradients on a coarser k-mesh as a check (12 atoms, 420 k-points): 21 s on 4 vCPUs (Intel Xeon).", "r²SCAN single point (12 atoms, 420 k-points): 16 s on 16 vCPUs (Intel Xeon).", "Together these used 11 vCPU-minutes."]}}